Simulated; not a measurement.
{"formula": "RbTaO3", "space_group": "C2/m", "property": "band gap", "method": {"name": "HSE06, without phonons or spin–orbit coupling, but for the values that name the coupling", "program": "dft"}, "notes": ["HSE06's band edges were sought on its k-mesh, at points where the ground state's bands lie at or near their edges, and where its own levels pointed to a narrower gap. So a place that symmetry doesn't fix is usually taken from those bands, and is only rough.", "The change that spin–orbit coupling makes to the gap is from HSE06 made self-consistent with it.", "Coordinates of k are in the reciprocal axes of the conventional cell."], "values": {"band_gap_eV": 5.17, "gap_type": "indirect", "valence_top_at": "near k = (0, 0.4, 0)", "conduction_bottom_at": "zone-boundary point k = (1, 0, 0)", "least_direct_gap_eV": 5.26, "least_direct_gap_at": "near k = (0, 0.7, 0)", "band_gap_with_spin_orbit_eV": 5.14, "least_direct_gap_with_spin_orbit_eV": 5.24}, "structure": {"cell": {"a": 9.614, "b": 8.52, "c": 8.169, "beta": 95.06}, "sites": [["Rb", "4g", 0, 0.234, 0], ["Rb", "4i", 0.3382, 0, 0.2608], ["Ta", "4h", 0, 0.1894, 0.5], ["Ta", "4i", 0.2604, 0, 0.6959], ["O", "4i", 0.1227, 0, 0.448], ["O", "4i", 0.3315, 0, 0.909], ["O", "8j", 0.1135, 0.34, 0.3977], ["O", "8j", 0.1197, 0.1672, 0.7111]], "relaxed_in": "r²SCAN", "starting_structure": "a measured one from the Crystallography Open Database"}, "ground_state": {"method": "r²SCAN", "program": "dft", "energy_above_hull_meV_per_atom": 0, "band_gap_eV": 4.12, "band_gap_with_spin_orbit_eV": 4.09, "magnetic_order": "none"}, "notes_on_the_results": {"on_the_method": {"known_error": "In our tests on 35 oxides of early transition metals to which it gave over 4 eV, HSE06's gap was always wider than the measured one, mostly an edge of absorption, by 1.0 eV on average."}}, "run_times": {"this_property": ["HSE06 single point with band energies, 2 runs (20 atoms): 21 s (16 k-points, bands at 2 k-points) and 28 s (18 k-points, bands at 6 k-points) on 16 vCPUs (AMD EPYC).", "HSE06+SOC single point with band energies (20 atoms, 16 k-points, bands at 2 k-points): 93 s on 32 vCPUs (AMD EPYC).", "Together these used 63 vCPU-minutes."]}}